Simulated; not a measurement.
{"formula": "Sr(ClO4)2·9H2O", "space_group": "Cmcm", "property": "band gap", "method": {"name": "HSE06, without phonons or spin–orbit coupling, but for the values that name the coupling", "program": "dft", "known_error": "In our tests on crystals of molecules or rare-gas atoms, HSE06's gap was 2 to 4.6 eV narrower than our G₀W₀'s and 3.8 narrower than one measured band gap, though 0.3 above one edge of absorption."}, "notes": ["HSE06's band edges were sought on its k-mesh, at points where the ground state's bands lie at or near their edges, and where its own levels pointed to a narrower gap. So a place that symmetry doesn't fix is usually taken from those bands, and is only rough.", "Coordinates of k are in the reciprocal axes of the conventional cell."], "structure": {"cell": {"a": 18.541, "b": 6.758, "c": 10.845}, "sites": [["Sr", "4c", 0, 0.0588, 0.25], ["H", "8f", 0, 0.46, 0.6806], ["H", "16h", 0.0414, 0.2334, 0.5363], ["H", "16h", 0.1106, 0.3371, 0.1227], ["H", "16h", 0.1389, 0.1409, 0.0672], ["H", "16h", 0.2417, 0.0405, 0.5658], ["Cl", "8g", 0.1723, 0.6912, 0.25], ["O", "4c", 0, 0.447, 0.25], ["O", "8e", 0.2095, 0, 0], ["O", "8f", 0, 0.2325, 0.5931], ["O", "8g", 0.1268, 0.8644, 0.25], ["O", "8g", 0.247, 0.7518, 0.25], ["O", "16h", 0.0947, 0.2072, 0.0951], ["O", "16h", 0.1577, 0.4252, 0.6401]], "relaxed_in": "r²SCAN+rVV10", "starting_structure": "a calculated one from the Materials Project"}, "values": {"band_gap_eV": 7.52, "gap_type": "indirect, but nearly direct", "valence_top_at": "near k = (0, 0.27, 0)", "conduction_bottom_at": "Γ", "least_direct_gap_eV": 7.54, "least_direct_gap_at": "Γ", "band_gap_with_spin_orbit_eV": 7.52}, "ground_state": {"method": "r²SCAN+rVV10", "program": "dft", "energy_above_hull_meV_per_atom": 16, "band_gap_eV": 6.15, "magnetic_order": "none"}, "notes_on_the_results": {"notes": ["At their nearest, the two edges' k-points lie 0.25 Å⁻¹ apart.", "Spin–orbit coupling doesn't change the gap in r²SCAN on this structure, and so is taken not to change HSE06's."]}, "run_times": {"this_property": ["HSE06 single point with band energies (76 atoms, 10 k-points, bands at 5 k-points): 34 s on 32 vCPUs (Intel Xeon).", "r²SCAN single point, 2 runs (76 atoms): 19 s (24 k-points) and 28 s (72 k-points) on 16 vCPUs (Intel Xeon).", "r²SCAN single point with band energies, 2 runs (76 atoms, 24 k-points): 8 s (bands at 12 k-points) and 37 s (bands at 36 k-points) on 16 vCPUs.", "r²SCAN+SOC single point with band energies (76 atoms, 24 k-points, with a search for the band edges over many further k-points): 92 s on 16 vCPUs (Intel Xeon).", "Together these used 67 vCPU-minutes.", "Of these, the runs added for a study of the band edges with spin–orbit coupling (methods run: r²SCAN, r²SCAN+SOC) used 49 vCPU-minutes.", "A calculation may also rest on runs that weren't added for it."]}}